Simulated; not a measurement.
{"formula": "V2CAs", "space_group": "P6_3/mmc", "property": "relaxed structure and ground state", "method": {"name": "B3LYP", "program": "dft", "in_general": "The crystal is relaxed with density functional theory in a plane-wave PAW code, using B3LYP, a hybrid functional that was fitted to molecules, with a fifth of exact exchange, with spin. DFT starts from a learned potential's guess (PET-MAD or PET-OMat) where that lies near the starting structure, and from the starting structure too where the guess goes far. A few collinear magnetic orders are tried wherever a moment survives, and the relaxation keeps the starting symmetry unless such an order lowers it. All this is at 0 K, for perfectly ordered crystals, without zero-point energy, spin–orbit coupling, a Hubbard U or long-range dispersion forces. Here r²SCAN relaxes each crystal first and searches its magnetic orders. B3LYP then relaxes it again on a coarser k-mesh, and its energy is corrected to the usual mesh by the change that r²SCAN shows between the two. In HSE06, where we tested it, that leaves an error of about 2 meV per atom in an insulator, and up to 20 in a metal. Where both functionals give a crystal no moments and a gap of over 0.15 eV, and r²SCAN shows that the coarser mesh displaces its structure, that is corrected in the same way."}, "notes": ["B3LYP began from r²SCAN's result, and ran on a coarser k-mesh. Its energy is corrected to the usual mesh by the change that r²SCAN shows between the two, which in a metal leaves it uncertain by 5 to 20 meV per atom."], "values": {"volume_Å3_per_atom": 11.95, "density_g_per_cm3": 6.56, "band_gap_eV": 0.0, "magnetic_order": "none"}, "structure": {"cell": {"a": 3.135, "c": 11.232}, "sites": [["V", "4f", "1/3", "2/3", 0.5908], ["C", "2a", 0, 0, 0], ["As", "2c", "1/3", "2/3", 0.25]], "relaxed_in": "B3LYP", "starting_structure": "a calculated one from the Materials Project", "before_relaxation": {"space_group": "P6_3/mmc", "cell": {"a": 3.114, "c": 11.252}, "sites": [["V", "4f", "1/3", "2/3", 0.5919], ["C", "2a", 0, 0, 0], ["As", "2c", "1/3", "2/3", 0.25]]}}, "notes_on_the_results": {"notes": ["Relaxed V₂CAs: space group P6_3/mmc, 8 atoms in the primitive cell, 11.95 Å³ per atom, 6.56 g/cm³", "Neighbours: V has 3 C at 2.08 Å, 3 As at 2.54 Å and 9 V (3 at 2.73 and 6 at 3.13 Å) [VC₃As₃ octahedron, angles 76 to 98°]. C has 6 V at 2.08 Å. As has 6 V at 2.54 Å.", "Formation energy: −0.514 eV per atom, from bcc V (space group Im-3m), graphite (space group P6_3/mmc) and grey As (space group R-3m).", "Magnetism: no moments. No lower state with moments came from a search in r²SCAN, or from a start with high spins in B3LYP.", "r²SCAN had relaxed the crystal to 11.77 Å³ per atom.", "Band gap (B3LYP): none, so it is a metal."]}, "run_times": {"this_calculation": ["r²SCAN single point, 12 runs (8 atoms): from 4 s (192 k-points) to 13 s (484 k-points, spin-polarised, light settings) on 4 vCPUs (AMD EPYC), summing to 94 s.", "r²SCAN single point, 2 runs (16 atoms, 288 k-points, spin-polarised, light settings): 10 to 12 s each on 16 vCPUs (AMD EPYC).", "r²SCAN relaxation (8 atoms, 576 k-points, 5 steps): 10 s on 4 vCPUs (AMD EPYC).", "B3LYP single point, 3 runs (8 atoms, 192 k-points): from 48 s to 2.4 min (spin-polarised) on 16 vCPUs (AMD EPYC), summing to 4.5 min.", "B3LYP relaxation (8 atoms, 192 k-points, 4 steps): 74 s on 16 vCPUs (AMD EPYC).", "Together these used 1.8 vCPU-hours."]}}